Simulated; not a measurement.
{"formula": "Sr6Mg7H26", "space_group": "C2/m", "property": "electric field gradients and quadrupole couplings", "method": {"name": "r²SCAN", "program": "dft", "known_error": "In our tests on 74 crystals, 83 quadrupole couplings of various elements lay typically 10% from the measured ones, and within 25% four times in five, though small ones can be far off."}, "notes": ["The gradients are for atoms at rest. Vzz is the tensor's principal value of largest size. A coupling is the size of eQVzz/h, for the isotope's tabulated quadrupole moment Q (Stone, IAEA, INDC(NDS)-0833, 2021). A site's number counts its element's sites in the structure's order.", "Our tests had no ²H.", "The remaining notes are on the crystal's structure and ground state.", "The measured crystal that matches it was made under high pressure, and may be only metastable at normal pressure.", "The gap in r²SCAN is typically 20 to 30% too narrow, by our tests."], "values": {"sites": {"Sr1": {"Vzz_1e21_V_per_m2": -1.75, "asymmetry": 0.34, "isotope": "87Sr", "quadrupole_coupling_size_MHz": 12.9, "highest_NQR_line_MHz": 2.13}, "Sr2": {"Vzz_1e21_V_per_m2": 1.93, "asymmetry": 0.07, "isotope": "87Sr", "quadrupole_coupling_size_MHz": 14.3, "highest_NQR_line_MHz": 2.38}, "Sr3": {"Vzz_1e21_V_per_m2": -4.83, "asymmetry": 0.06, "isotope": "87Sr", "quadrupole_coupling_size_MHz": 35.6, "highest_NQR_line_MHz": 5.94}, "Mg1": {"Vzz_1e21_V_per_m2": -0.72, "asymmetry": 0.64, "Vzz_axis": "towards a neighbouring H", "isotope": "25Mg", "quadrupole_coupling_size_MHz": 3.48, "highest_NQR_line_MHz": 0.977}, "Mg2": {"Vzz_1e21_V_per_m2": -0.63, "asymmetry": 0.48, "Vzz_axis": "along b", "isotope": "25Mg", "quadrupole_coupling_size_MHz": 3.02, "highest_NQR_line_MHz": 0.869}, "Mg3": {"Vzz_1e21_V_per_m2": 1.26, "asymmetry": 0.12, "Vzz_axis": "towards a neighbouring H", "isotope": "25Mg", "quadrupole_coupling_size_MHz": 6.08, "highest_NQR_line_MHz": 1.82}, "Mg4": {"Vzz_1e21_V_per_m2": -1.59, "asymmetry": 0.57, "Vzz_axis": "towards a neighbouring H", "isotope": "25Mg", "quadrupole_coupling_size_MHz": 7.65, "highest_NQR_line_MHz": 2.17}, "H1": {"Vzz_1e21_V_per_m2": -0.28, "asymmetry": 0.41, "isotope": "2H", "quadrupole_coupling_size_MHz": 0.019, "highest_NQR_line_MHz": 0.016}, "H2": {"Vzz_1e21_V_per_m2": 0.45, "asymmetry": 0.14, "isotope": "2H", "quadrupole_coupling_size_MHz": 0.031, "highest_NQR_line_MHz": 0.024}, "H3": {"Vzz_1e21_V_per_m2": 0.36, "asymmetry": 0.11, "isotope": "2H", "quadrupole_coupling_size_MHz": 0.025, "highest_NQR_line_MHz": 0.02}, "H4": {"Vzz_1e21_V_per_m2": 0.33, "asymmetry": 0.21, "isotope": "2H", "quadrupole_coupling_size_MHz": 0.023, "highest_NQR_line_MHz": 0.018}, "H5": {"Vzz_1e21_V_per_m2": -0.59, "asymmetry": 0.7, "isotope": "2H", "quadrupole_coupling_size_MHz": 0.041, "highest_NQR_line_MHz": 0.038}, "H6": {"Vzz_1e21_V_per_m2": 0.4, "asymmetry": 0.4, "isotope": "2H", "quadrupole_coupling_size_MHz": 0.028, "highest_NQR_line_MHz": 0.024}, "H7": {"Vzz_1e21_V_per_m2": 0.52, "asymmetry": 0.15, "isotope": "2H", "quadrupole_coupling_size_MHz": 0.036, "highest_NQR_line_MHz": 0.028}, "H8": {"Vzz_1e21_V_per_m2": 0.32, "asymmetry": 0.06, "isotope": "2H", "quadrupole_coupling_size_MHz": 0.022, "highest_NQR_line_MHz": 0.017}, "H9": {"Vzz_1e21_V_per_m2": 0.29, "asymmetry": 0.36, "isotope": "2H", "quadrupole_coupling_size_MHz": 0.02, "highest_NQR_line_MHz": 0.017}}}, "structure": {"cell": {"a": 18.14, "b": 5.618, "c": 11.549, "beta": 128.45}, "sites": [["Sr", "4i", 0.1443, 0, 0.4064], ["Sr", "4i", 0.1598, 0, 0.9018], ["Sr", "4i", 0.3512, 0, 0.8455], ["Mg", "2a", 0, 0, 0], ["Mg", "4h", 0, 0.2441, 0.5], ["Mg", "4i", 0.2783, 0, 0.2901], ["Mg", "4i", 0.4844, 0, 0.2207], ["H", "4i", 0.0931, 0, 0.5771], ["H", "4i", 0.1291, 0, 0.1684], ["H", "4i", 0.3503, 0, 0.0763], ["H", "4i", 0.3849, 0, 0.6708], ["H", "4i", 0.4122, 0, 0.4231], ["H", "8j", 0.0124, 0.2264, 0.6789], ["H", "8j", 0.0263, 0.2535, 0.9162], ["H", "8j", 0.2452, 0.2588, 0.6193], ["H", "8j", 0.2483, 0.2662, 0.8537]], "relaxed_in": "r²SCAN", "starting_structure": "a calculated one from the Materials Project"}, "ground_state": {"method": "r²SCAN", "program": "dft", "energy_above_hull_meV_per_atom": 3, "magnetic_order": "none"}, "run_times": {"this_property": ["r²SCAN single point with electric field gradients (39 atoms, 80 k-points): 11 s on 16 vCPUs (AMD EPYC)."]}}